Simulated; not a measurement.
{"formula": "CoN", "space_group": "F-43m", "property": "altermagnetism and spin splitting", "method": {"name": "r²SCAN", "program": "dft", "known_error": "Its classing of a given order agreed with a second analysis for all 137 antiferromagnets in our tests, so it is as sure as the calculated order and structure."}, "notes": ["The remaining notes are on the crystal's structure and ground state.", "r²SCAN can give a metal moments that are too large, or that the real one lacks, and can choose the wrong order.", "r²SCAN puts the magnetic metals Cr, Fe and Co too low in energy beside many of their compounds, so this crystal's energy above the hull may be too high."], "caution": "The crystal's structure or ground state is in some doubt; see the notes after the results.", "values": {"is_altermagnet": false, "largest_spin_moment_within_a_sphere_μB": 1.12}, "structure": {"cell": {"a": 4.252}, "sites": [["Co", "4a", 0, 0, 0], ["N", "4c", 0.25, 0.25, 0.25]], "relaxed_in": "r²SCAN", "starting_structure": "a calculated one from the Materials Project"}, "ground_state": {"method": "r²SCAN", "program": "dft", "energy_above_hull_meV_per_atom": 119, "magnetic_order": "antiferromagnetic"}, "notes_on_the_results": {"notes": ["In the calculated order, spins are opposed in 2/3 of the Co–Co pairs at 3.01 Å and in none at 4.25 Å. The real crystal's pattern can be another.", "It isn't an altermagnet, since a translation takes one spin's atoms to the other's, which makes the two spins' bands the same at every k-point. None of the orders that were searched is one.", "The remaining notes are on the crystal's structure and ground state.", "In its magnetic order, a distortion strains the crystal by up to 1.9%, which is averaged out in the structure that is given."]}}